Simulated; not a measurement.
{"formula": "Sc3AuC2", "space_group": "P6_3/mmc", "property": "a calculation that gave no result", "of": {"calculation": "an absorption spectrum with spin–orbit coupling", "settings": {"gap": "HSE06", "wavelength": 589, "thickness": 500}}, "method": {"name": "an absorption spectrum with spin–orbit coupling, for the crystal as relaxed in r²SCAN", "program": "dft"}, "notes": ["The remaining notes are on the crystal's structure and ground state.", "The ground state's two gaps alone don't show whether spin–orbit coupling has inverted the bands.", "In an intermetallic compound, boride, carbide or silicide of a transition metal, the gap in r²SCAN can be too wide as well as too narrow."], "structure": {"cell": {"a": 3.382, "c": 18.927}, "sites": [["Sc", "2a", 0, 0, 0], ["Sc", "4f", "1/3", "2/3", 0.1312], ["Au", "2b", 0, 0, 0.25], ["C", "4f", "1/3", "2/3", 0.5762]], "relaxed_in": "r²SCAN", "starting_structure": "a calculated one from the Open Quantum Materials Database"}, "ground_state": {"method": "r²SCAN", "program": "dft", "energy_above_hull_meV_per_atom": 8, "magnetic_order": "none"}, "notes_on_the_results": {"notes": ["With spin–orbit coupling r²SCAN's bands have no gap, against 0.08 eV without it, and a metal's spectrum with the coupling hasn't been set up here."]}, "run_times": {"this_calculation": ["r²SCAN single point, 2 runs (12 atoms): 9 s (98 k-points) and 13 s (242 k-points) on 4 vCPUs (AMD EPYC).", "r²SCAN single point with band energies, 2 runs (12 atoms, 162 k-points): 11 s (bands at 8 k-points) and 20 s (bands at 79 k-points) on 4 vCPUs (AMD EPYC).", "r²SCAN+SOC single point with band energies (12 atoms, 128 k-points, with a search for the band edges over many further k-points): 11 s on 16 vCPUs (AMD EPYC).", "Together these used 6.5 vCPU-minutes."]}}